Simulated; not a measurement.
{"formula": "RbNiPuS3", "space_group": "Cmcm", "property": "relaxed structure and formation energy", "method": {"name": "r²SCAN", "program": "dft", "known_error": "On compounds of Pa to Cm in our tests, with or without rVV10, it missed over 50 measured formation enthalpies by 0.07 to 0.08 eV per atom and 147 volumes by 2.2% on average."}, "notes": ["A learned potential took the relaxation's first steps, and DFT finished it. No distortion of lower symmetry was looked for, except any that an order of spins or orbitals brings, so the crystal may be unstable against one.", "The values with spin–orbit coupling rest on a further run, with no atom moved and the spins started along c. All the others leave it out. With Pa to Cm we haven't tested the coupling's effect on the formation energy against measurement, and it can differ much between functionals and between programs.", "The hull is built from a list of measured and predicted phases of these elements, in the same method. Most of those were relaxed by a learned potential and then loosely by DFT, which in a few left the potential's cell as it was.", "In our tests the cohesive energies of 22 transition metals missed by 0.4 eV per atom on average, and a compound carries its elements' errors in proportion.", "In our tests the cohesive energies of Th to Cm missed by up to 1 eV per atom.", "The density takes Pu's mass number as 244.", "A label such as S1 counts that element's sites, in the structure's order.", "Our list of phases has no other structure of this formula, so none was compared.", "A partly filled 5f shell has several states in r²SCAN, and a calculation can end in one that is up to 0.1 eV per atom above the lowest, with another gap and another ranking of the magnetic orders.", "The moments on plutonium are the spins alone, without the orbital moment, which opposes the spin and is usually as large or larger. The real moments on plutonium, and their order, may be quite different, or they may vanish. With five 5f electrons plutonium's real moment is about 1 μB at most, and with six it is zero, so a larger spin here doesn't mean a larger real moment.", "Plutonium has no stable isotope, so this crystal is radioactive.", "r²SCAN can choose the wrong magnetic order, or give one to a crystal that really has none."], "caution": "Some of these results are doubtful; see the notes after them.", "structure": {"cell": {"a": 3.986, "b": 14.41, "c": 10.369}, "sites": [["Rb", "4c", 0, 0.2609, 0.25], ["Ni", "4c", 0, 0.5347, 0.25], ["Pu", "4a", 0, 0, 0], ["S", "4c", 0, 0.9512, 0.25], ["S", "8f", 0, 0.3812, 0.5658]], "relaxed_in": "r²SCAN", "before_relaxation": {"source": "a calculated one from the Open Quantum Materials Database", "space_group": "Cmcm", "cell": {"a": 3.922, "b": 14.526, "c": 10.217}, "sites": [["Rb", "4c", 0, 0.2594, 0.25], ["Ni", "4c", 0, 0.5317, 0.25], ["Pu", "4a", 0, 0, 0], ["S", "4c", 0, 0.9482, 0.25], ["S", "8f", 0, 0.3832, 0.5645]]}}, "values": {"formation_energy_eV_per_atom": -1.492, "energy_above_hull_meV_per_atom": 0, "cohesive_energy_eV_per_atom": 4.41, "band_gap_eV": 0.09, "gap_is_direct": false, "least_direct_gap_eV": 0.14, "density_g_per_cm3": 5.4, "volume_Å3_per_atom": 24.81, "magnetic_order": "ferrimagnetic", "kind_of_order_is_decided_in_this_method": false, "net_moment_μB_per_formula_unit": 3.0, "formation_energy_with_spin_orbit_eV_per_atom": -1.493, "band_gap_with_spin_orbit_eV": 0.0, "dimensions_of_bonding": 3, "is_polar": false, "nearest_neighbours_Å": {"Ni–S": 2.26, "Pu–S": 2.69, "Rb–S": 3.39}, "neighbours": {"Rb": "8 S (2 at 3.39, 4 at 3.44 and 2 at 3.71 Å)", "Ni": "4 S (2 at 2.26 and 2 at 2.33 Å) [NiS₄ tetrahedron, angles 106 to 118°]", "Pu": "6 S (2 at 2.69 and 4 at 2.71 Å) [PuS₆ octahedron, angles 86 to 94°]", "S1": "2 Ni at 2.33 Å (118° apart), 2 Pu at 2.69 Å and 2 Rb at 3.39 Å", "S2": "1 Ni at 2.26 Å, 2 Pu at 2.71 Å and 3 Rb (2 at 3.44 and 1 at 3.71 Å)"}, "shortest_distances_of_other_pairs_Å": {"Ni–Pu": 3.31, "Rb–Ni": 3.82, "Rb–Rb": 3.99, "Ni–Ni": 3.99, "Pu–Pu": 3.99}, "lowest_mixture_of_other_formulas": [{"formula": "Rb2Ni3S4", "space_group": "Fmmm", "share_of_atoms": 0.5, "formation_energy_eV_per_atom": -0.878, "structure_is_from": "the Materials Project"}, {"formula": "Pu2S3", "space_group": "Pnma", "share_of_atoms": 0.278, "formation_energy_eV_per_atom": -2.167, "structure_is_by_analogy": true}, {"formula": "RbPuS2", "space_group": "R-3m", "share_of_atoms": 0.222, "formation_energy_eV_per_atom": -1.969, "structure_is_by_analogy": true}], "energy_above_that_mixture_meV_per_atom": -14}, "notes_on_the_results": {"notes": ["Through its 4 S, Ni shares edges with 4 Pu, and corners with 2 Ni (Ni–S–Ni 118°). Through its 6 S, Pu shares edges with 4 Ni and 2 Pu, and corners with 2 Pu (Pu–S–Pu 150°). That count leaves out Rb.", "The formation energy is relative to bcc Rb, ferromagnetic fcc Ni, distorted δ-Pu (not its usual form, antiferromagnetic in r²SCAN, unlike the real metal) and orthorhombic S₈.", "The magnetic order is undecided, since the lowest states are too close to rank with confidence.", "The band gap is indirect, from the zone-boundary point k = (0, 1, 0) to the zone-boundary point k = (0.5, 0.5, 0). Both edges of the gap belong to the majority spin. The least direct gap within one spin lies at the zone-boundary point k = (0, 1, 0). r²SCAN puts the filled 5f levels of plutonium too high and the empty ones too low, so the real gap may be much wider than r²SCAN's. Here k is in the reciprocal axes of the conventional cell.", "With spin–orbit coupling it has no gap, as the valence and conduction bands, of both spins together, overlap by at least 0.42 eV."]}, "run_times": {"relaxation_and_ground_state": ["The learned potential PET-OMat, first guess at the structure, which DFT may not use (12 atoms): 12 s on 4 vCPUs (AMD EPYC).", "r²SCAN single point, 4 runs (12 atoms, spin-polarised): from 86 s (48 k-points) to 3.9 min (120 k-points, light settings) on 4 vCPUs (Intel Xeon), summing to 9.6 min.", "r²SCAN single point, 13 runs (spin-polarised): from 29 s (12 atoms, 144 k-points, light settings) to 8.1 min (24 atoms, 72 k-points, light settings) on 16 vCPUs (Intel Xeon), summing to 29 min.", "r²SCAN relaxation (12 atoms, 144 k-points, spin-polarised, 5 steps): 2.9 min on 16 vCPUs (Intel Xeon).", "r²SCAN single point with band energies, 3 runs (12 atoms, spin-polarised): from 33 s (120 k-points, bands at 13 k-points) to 2.4 min (320 k-points, bands at 160 k-points) on 16 vCPUs (Intel Xeon), summing to 4.5 min.", "r²SCAN+SOC single point with band energies (12 atoms, 120 k-points, bands at 13 k-points): 6.7 min on 16 vCPUs (Intel Xeon).", "Together these used 12 vCPU-hours."]}}